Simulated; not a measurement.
{"formula": "VMn3Ni12", "space_group": "P4/mmm", "property": "Bader charges", "method": {"name": "r²SCAN, with Bader's analysis of the density", "program": "our DFT code", "known_error": "In our tests on over 100 crystals, our DFT code's and VASP's mean charges of an element differed by 0.01 e in the median, and by about 0.3 e at most, in perchlorates, where our DFT code's match a calculation with all the electrons."}, "notes": ["Sites are numbered by element in the order of the structure's list, and are given only where an element's atoms differ by 0.05 e or more.", "A Bader charge is not an oxidation state: in a salt it's usually smaller, and in an alloy it also counts how the atoms share the space.", "Our own script averages the atoms' charges, and gives any maximum of the density on a bond between two like atoms of a non-metal or metalloid to those atoms.", "Electrons between the atoms, as in an electride, count as an atom's unless the density has a maximum there.", "The remaining notes are on the crystal's structure and ground state.", "r²SCAN can give a metal moments that are too large, or that the real one lacks, and can choose the wrong order."], "caution": "The crystal's structure or ground state is in some doubt; see the notes after the results.", "values": {"mean_charges_e": {"V": 1.16, "Mn": 0.69, "Ni": -0.27}, "charges_of_unlike_sites_e": {"Ni1": -0.37, "Ni2": -0.23, "Ni3": -0.23, "Ni4": -0.31, "Ni5": -0.23}, "mean_basin_volumes_Å3": {"V": 9.0, "Mn": 10.1, "Ni": 11.5}}, "structure": {"cell": {"a": 3.542, "c": 14.16}, "sites": [["V", "1a", 0, 0, 0], ["Mn", "1b", 0, 0, 0.5], ["Mn", "2g", 0, 0, 0.2508], ["Ni", "1c", 0.5, 0.5, 0], ["Ni", "1d", 0.5, 0.5, 0.5], ["Ni", "2h", 0.5, 0.5, 0.2471], ["Ni", "4i", 0, 0.5, 0.121], ["Ni", "4i", 0, 0.5, 0.3745]], "relaxed_in": "r²SCAN", "starting_structure": "a calculated one from the Alexandria database"}, "ground_state": {"method": "r²SCAN", "program": "our DFT code", "energy_above_hull_meV_per_atom": 6, "magnetic_order": "antiferromagnetic", "kind_of_order_is_decided_in_this_method": false}, "notes_on_the_results": {"notes": ["The remaining notes are on the crystal's structure and ground state.", "The magnetic order is undecided, since the lowest states are too close to rank with confidence."]}, "run_times": {"this_property": ["Our DFT code, r²SCAN single point with Bader charges (32 atoms, 676 k-points, spin-polarised): 2.3 min on 16 vCPUs (AMD EPYC)."]}}